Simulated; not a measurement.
{"material": "Fd-3m Bi₂Ru₂O₇(111) on Fm-3m Rh(111)", "family": "joints between two conductors", "design": {"substrate": "Rh", "film": "Bi2Ru2O7", "fit": 1}, "method": "One abrupt interface between two stoichiometric slabs in vacuum, at 0 K, with the film strained to the substrate. Indices are on the axes of each space group's standard setting. Each crystal was relaxed beforehand in r²SCAN+rVV10 in VASP. The learned potential PET-MAD ranked its faces and endings, and with D3 chose the arrangement, and but for magnetic metals and some other magnets set the film's thinning and inner displacements and each slab's far face, which DFT holds as they are. r²SCAN+rVV10 in our DFT code (PAW, 480 eV, dipole correction) relaxed up to 6 Å on each side of the interface, and the same atoms of each slab alone, for up to three pairs of endings. The values are those of the pair with the highest work of separation less the cost of its two cuts, which is the potential's less what the bare slabs gain in DFT.", "check_against_measurements": {"summary": "The works were compared with published values for 30 pairs. The 6 pairs of solid elements, whose values rest on estimated surface energies, were 0.27 J/m² off (root mean square), but the 24 of a metal on a carbide, nitride or boride, mostly measured as liquid drops and then raised by 28% (the median by which the solid metals' calculated surface energies exceed their liquids' measured surface tensions), were 1.3 J/m² too high on average, and their differences hardly beat predicting none (1.15 against 1.26 J/m²). The work functions of 41 faces, nearly all of elements, were 0.31 eV off, and 0.11 eV too low on average. Works between other compounds, and the distance, are unchecked. About a fifth of the library was added after this comparison: most of its magnets, ordered alloys and semimetals, every crystal of over 24 atoms, and those with Pr, Nd or a noble gas.", "properties": {"work of separation": {"bar": "missed, with an error in a change of 1.18 J/m², against a bar of 0.45 and 1.44 for predicting no change", "least_change_taken_as_resolved": "1.45 J/m²"}, "contact potential": {"bar": "missed, with an error in a change of 0.41 eV, against a bar of 0.30 and 0.82 for predicting no change", "least_change_taken_as_resolved": "0.45 eV"}}}, "warnings": ["Nothing tests how far the two crystals would react in time, or whether this interface could be grown. Other faces, endings or oxygen contents can give very different values."], "substrate": {"formula": "Rh", "space_group": "Fm-3m", "lattice_lengths_A": [3.795, 3.795, 3.795], "face": "(111)", "cells_in_the_ending": 1, "outer_planes_before_relaxing": "Rh, Rh at 2.2 Å", "bare_work_function_eV": 5.22}, "film": {"formula": "Bi2Ru2O7", "space_group": "Fd-3m", "lattice_lengths_A": [10.266, 10.266, 10.266], "face": "(111)", "cells_in_the_ending": 1, "outer_planes_before_relaxing": "O₃, BiRu₃ at 0.5 Å, O₃ at 0.9 Å, O₄ at 2.5 Å", "on_the_relaxed_bare_face": "each element's outermost atom lies at a depth of 0.0 Å for O, 0.2 Å for Bi and 0.6 Å for Ru", "note": "The lattice lengths are the unstrained crystal's, and the bare levels the strained film's.", "bare_work_function_eV": 3.83}, "fit": "1 cell of Bi₂Ru₂O₇(111) on 7 of Rh(111), with [1-10] along [2-31], in 43.6 Å² and 86 atoms; the film is strained by −2.2% and −2.2% in the plane and +2.3% along its normal", "values": {"work_of_separation_J_per_m2": 2.49, "shortest_distance_across_A": 2.03, "contact_potential_eV": -1.39}, "standard_errors": {}, "definitions": {"work_of_separation_J_per_m2": "The energy to part the interface into two relaxed slabs, with the film still strained.", "shortest_distance_across_A": "The shortest distance between an atom of the substrate and one of the film.", "contact_potential_eV": "The film's work function less the substrate's, on the bare faces that join."}, "search": ["the learned potential PET-MAD, with D3's dispersion, relaxed 32 placings of 2 pairs of endings, and has a work of separation of 2.52 J/m² for this one", "Bi₂Ru₂O₇ ends, before relaxing and in one cell of its face, in O₃, BiRu₃ at 0.5 Å, O₃ at 0.9 Å, O₄ at 2.5 Å"], "other_endings": ["in the same DFT with Bi₂Ru₂O₇ ending in O₄, Bi₃Ru at 1.0 Å, O₄ at 2.0 Å, which ranks 0.30 J/m² behind: contact potential +0.56 eV and work of separation 2.20 J/m², with a bare work function of 5.78 eV for Bi₂Ru₂O₇ and O–Rh nearest across (its joined cell's furthest atom, of O, moved 0.98 Å)"], "bonding": "shortest distance across 2.03 Å (O–Rh, the film's atom first); contacts within 1.17 times their covalent radii and 0.7 Å of both atoms' shortest: O–Rh 6.9 per nm² at 2.03 Å, Bi–Rh 2.3 per nm² at 2.56 Å, Ru–Rh 13.7 per nm² at 2.76–3.34 Å", "structure": {"cell_A": [[-1.342, 6.971, 0.0], [-5.366, -4.647, 0.0], [0.0, 0.0, 38.4]], "symbols": "Rh Rh Rh Rh Rh Rh Rh Rh Rh Rh Rh Rh Rh Rh Rh Rh Rh Rh Rh Rh Rh Rh Rh Rh Rh Rh Rh Rh Rh Rh Rh Rh Rh Rh Rh Rh Rh Rh Rh Rh Rh Rh O O O O Bi Bi Bi Ru O O O O O O O Bi Ru Ru Ru O O O O O O O Bi Bi Bi Ru O O O O O O O Bi Ru Ru Ru O O O", "substrate_atoms": 42, "positions_from_the_learned_potential_A": [[-2.68, -1.55, 7.47], [-4.02, -0.78, 9.61], [-4.02, -2.32, 11.77], [-2.68, -1.54, 13.96], [-4.02, -0.76, 16.19], [-4.04, -2.34, 18.34], [-4.02, 0.77, 7.47], [-5.37, 1.55, 9.61], [-5.36, 0.0, 11.77], [-4.02, 0.78, 14.01], [-5.35, 1.55, 16.19], [-5.38, -0.01, 18.41], [-1.34, 0.77, 7.47], [-2.68, 1.55, 9.61], [-2.68, 0.0, 11.77], [-1.34, 0.79, 13.97], [-2.68, 1.55, 16.19], [-2.65, -0.01, 18.4], [-2.68, 3.1, 7.47], [-4.02, 3.87, 9.61], [-4.02, 2.33, 11.77], [-2.67, 3.1, 13.96], [-4.04, 3.85, 16.1], [-4.02, 2.36, 18.4], [-5.36, 3.1, 7.47], [-5.37, -3.1, 9.61], [-6.7, 2.33, 11.77], [-5.37, 3.1, 13.97], [-5.36, -3.09, 16.15], [-5.36, -4.61, 18.35], [-5.36, -1.55, 7.47], [-1.34, 3.87, 9.61], [-1.34, 2.33, 11.77], [-5.35, -1.55, 13.97], [-1.3, 3.87, 16.1], [-1.3, 2.32, 18.35], [-1.34, 5.42, 7.47], [-1.34, -0.78, 9.61], [-2.68, 4.65, 11.77], [-1.33, 5.43, 13.96], [-1.34, -0.74, 16.1], [-2.68, 4.65, 18.11], [-1.55, 3.31, 30.72], [-0.79, -0.66, 30.74], [-4.28, 4.35, 30.84], [-4.22, 0.71, 30.93], [-5.5, 2.18, 29.93], [-2.14, 1.1, 29.86], [-4.87, -1.1, 29.89], [-2.79, 4.62, 29.86], [-5.5, -3.15, 29.04], [-2.36, -1.09, 28.7], [-3.19, 3.13, 28.7], [-0.97, 4.99, 28.79], [-4.56, -0.8, 27.26], [-5.11, 2.04, 27.25], [-2.37, 1.09, 27.29], [-5.38, -3.12, 26.87], [-2.66, -0.78, 26.81], [-6.0, 0.39, 26.79], [-3.34, 2.73, 26.81], [-2.11, 6.24, 26.32], [-1.57, 3.39, 26.32], [-4.31, 4.34, 26.29], [-2.93, -0.49, 24.84], [-3.46, 2.35, 24.85], [-5.64, 0.47, 24.84], [-5.37, -3.1, 24.56], [-1.37, 3.08, 23.78], [-3.34, -2.67, 23.81], [-0.63, -0.41, 23.77], [-4.02, 0.77, 23.79], [-2.68, 4.64, 22.78], [-5.14, 2.04, 22.77], [-4.54, -0.83, 22.77], [-2.35, 1.12, 22.78], [-0.56, -0.08, 21.34], [-1.12, 2.86, 21.33], [-3.66, -2.78, 21.32], [-2.68, 4.64, 20.68], [-5.38, 2.35, 20.77], [-1.97, 1.17, 20.77], [-4.69, -1.2, 20.77], [-3.48, 2.34, 20.36], [-2.92, -0.47, 20.36], [-5.64, 0.45, 20.37]], "relaxed_positions_A": [[-2.68, -1.55, 7.47], [-4.02, -0.78, 9.61], [-4.02, -2.32, 11.77], [-2.68, -1.55, 13.96], [-4.01, -0.77, 16.19], [-4.04, -2.34, 18.35], [-4.02, 0.77, 7.47], [-5.37, 1.55, 9.61], [-5.36, 0.0, 11.77], [-4.01, 0.78, 14.02], [-5.36, 1.55, 16.19], [-5.38, -0.01, 18.41], [-1.34, 0.77, 7.47], [-2.68, 1.55, 9.61], [-2.68, 0.0, 11.77], [-1.33, 0.79, 13.97], [-2.67, 1.56, 16.19], [-2.65, -0.01, 18.41], [-2.68, 3.1, 7.47], [-4.02, 3.87, 9.61], [-4.02, 2.33, 11.77], [-2.67, 3.1, 13.96], [-4.04, 3.85, 16.11], [-4.01, 2.35, 18.41], [-5.36, 3.1, 7.47], [-5.37, -3.1, 9.61], [-6.7, 2.33, 11.77], [-5.36, 3.1, 13.97], [-5.36, -3.1, 16.15], [-5.36, -4.62, 18.35], [-5.36, -1.55, 7.47], [-1.34, 3.87, 9.61], [-1.34, 2.33, 11.77], [-5.35, -1.55, 13.97], [-1.3, 3.87, 16.11], [-1.3, 2.32, 18.35], [-1.34, 5.42, 7.47], [-1.34, -0.78, 9.61], [-2.68, 4.65, 11.77], [-1.33, 5.43, 13.96], [-1.34, -0.74, 16.11], [-2.67, 4.65, 18.12], [-1.55, 3.31, 30.71], [-0.79, -0.65, 30.73], [-4.27, 4.35, 30.83], [-4.22, 0.71, 30.92], [-5.5, 2.18, 29.92], [-2.14, 1.1, 29.86], [-4.87, -1.1, 29.89], [-2.79, 4.62, 29.86], [-5.5, -3.15, 29.04], [-2.36, -1.09, 28.7], [-3.19, 3.13, 28.69], [-0.97, 4.99, 28.78], [-4.55, -0.8, 27.26], [-5.1, 2.05, 27.24], [-2.37, 1.1, 27.29], [-5.38, -3.12, 26.86], [-2.66, -0.78, 26.81], [-6.0, 0.4, 26.78], [-3.34, 2.74, 26.81], [-2.11, 6.24, 26.31], [-1.57, 3.39, 26.32], [-4.31, 4.34, 26.28], [-2.93, -0.49, 24.84], [-3.44, 2.35, 24.84], [-5.61, 0.48, 24.87], [-5.38, -3.1, 24.57], [-1.38, 3.08, 23.8], [-3.35, -2.66, 23.81], [-0.63, -0.4, 23.78], [-4.01, 0.78, 23.79], [-2.69, 4.65, 22.84], [-5.14, 2.03, 22.78], [-4.54, -0.83, 22.77], [-2.34, 1.12, 22.79], [-0.56, -0.07, 21.36], [-1.12, 2.86, 21.36], [-3.67, -2.78, 21.35], [-2.69, 4.65, 20.69], [-5.4, 2.35, 20.78], [-1.96, 1.18, 20.78], [-4.7, -1.21, 20.78], [-3.49, 2.34, 20.38], [-2.93, -0.46, 20.37], [-5.63, 0.45, 20.38]], "largest_force_eV_per_A": 0.063}, "run_times": ["structure search with the learned potential PET-MAD and D3 (86 atoms): 277 s on 16 vCPUs (AMD EPYC).", "r²SCAN+rVV10 relaxation of a slab in our DFT code, 5 runs (42 to 86 atoms): 50 to 652 s each on 16 vCPUs (Intel Xeon).", "r²SCAN+rVV10 single point of a slab in our DFT code, 5 runs (42 to 86 atoms): 57 to 809 s each on 16 vCPUs (Intel Xeon)."]}